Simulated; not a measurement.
{"formula": "OsTe2", "space_group": "Pa-3", "property": "Mössbauer parameters", "of": {"nucleus": "189Os"}, "method": {"name": "r²SCAN", "program": "dft", "known_error": "These runs use's own PAW data, which differ from the ground state's."}, "notes": ["The parameters are for atoms at rest. Velocities are for the γ ray of 36.2 keV. The coupling is eQVzz, for the ground level's tabulated quadrupole moment Q of +860 mb (Stone, IAEA, INDC(NDS)-0833, 2021).", "The isomer shift is against a source of ¹⁸⁹Ir, from the density at the nucleus by a straight line that is fitted to the measured shifts of 5 sites. So few sites, none of them in an alloy, make the known error itself unsure, and three of them are complex ions, which we calculated in salts of our own choice. We haven't compared this nucleus's calculated couplings with measured ones.", "Spin–orbit coupling is left out, which can move the gradients at and beside Os and Te. In our tests it moved some heavy elements' by next to nothing, and Bi's in Bi₂Se₃ by over half.", "The remaining notes are on the crystal's structure and ground state.", "A real form can lie above another if it is made at high pressure or temperature. DFT can also misrank two forms, as r²SCAN puts rutile above anatase, and hcp Co above bcc."], "caution": "The crystal's structure or ground state is in some doubt; see the notes after the results.", "structure": {"cell": {"a": 6.441}, "sites": [["Os", "4a", 0, 0, 0], ["Te", "8c", 0.3729, 0.3729, 0.3729]], "relaxed_in": "r²SCAN", "starting_structure": "a measured one from the Crystallography Open Database"}, "values": {"sites": {"Os": {"isomer_shift_mm_per_s": 1.15, "quadrupole_coupling_mm_per_s": -7.85, "Vzz_1e21_V_per_m2": -11.0, "asymmetry": 0, "Vzz_axis": "along ⟨111⟩"}}}, "ground_state": {"method": "r²SCAN", "program": "dft", "energy_above_hull_meV_per_atom": 15, "magnetic_order": "none"}, "notes_on_the_results": {"notes": ["By Löwdin's projections in the DFT code, Os's d orbitals hold 7.39 electrons, and dxy + dx²−y² − (dxz + dyz)/2 − dz² is −0.23, with z along the axis of Vzz. These counts move charge from anions to cations, so they compare only between sites with like neighbours, and to about 0.03 electron. A positive imbalance makes Vzz more positive, but uneven p orbitals, which aren't counted, often outweigh it.", "The remaining notes are on the crystal's structure and ground state.", "The crystal lies 15 meV per atom above another structure of this formula, one built by analogy with a form of RuTe₂, in space group Pnnm.", "The ground state's bands, in r²SCAN, touch or overlap only slightly, and that functional can close a real gap."]}, "run_times": {"this_property": ["r²SCAN single point with electric field gradients (12 atoms, 686 k-points): 53 s on 4 vCPUs (Intel Xeon).", "r²SCAN single point with electric field gradients on a coarser k-mesh as a check (12 atoms, 432 k-points): 60 s on 4 vCPUs (Intel Xeon).", "r²SCAN single point (12 atoms, 432 k-points): 21 s on 4 vCPUs (AMD EPYC).", "Together these used 8.9 vCPU-minutes."]}}